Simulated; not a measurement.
{"formula": "PbTiO3", "space_group": "P2_1/m", "property": "surface energy and band edges", "of": {"face": "(0 0 1)", "termination": "O, with O at 0.36 Å and Pb at 0.55 Å beneath it as cut"}, "method": {"name": "r²SCAN on a slab, with HSE06 for the band edges that are marked so", "program": "dft", "known_error": "In our tests on ten faces, ionisation energies were on average 0.4 eV off in HSE06 and 0.8 in r²SCAN, and up to 1.1 and 1.7 too low (MgO), and seven faces' affinities 0.3 and 0.4 eV off on average, and up to 0.9 and 1.2; the surface energy is untested."}, "notes": ["The band edges are the crystal's own, and leave out the face's states in the gap.", "The cut breaks 8.4 Pb–O (2.24 Å) bonds per nm², for the two new faces together.", "The slab is bare and stoichiometric. A learned potential (PET-OMat) chose its cut and starting positions, from which r²SCAN relaxed it, with its middle held. A reconstruction may have been missed.", "The remaining notes are on the crystal's structure and ground state.", "In a wide-gap oxide of Ti, V, Nb, Ta, Mo or W, the gap in r²SCAN is typically 0 to 15% below the measured edge of absorption, by our tests.", "With spin–orbit coupling a gap in r²SCAN is usually too narrow, so it needn't be nearer the real one than the gap without."], "caution": "The crystal's structure or ground state is in some doubt; see the notes after the results.", "structure": {"cell": {"a": 6.2, "b": 3.839, "c": 6.677, "beta": 106.03}, "sites": [["Pb", "2e", 0.0757, 0.25, 0.2832], ["Ti", "2e", 0.4552, 0.25, 0.8094], ["O", "2e", 0.1678, 0.25, 0.6315], ["O", "2e", 0.5461, 0.25, 0.1196], ["O", "2e", 0.6721, 0.25, 0.687]], "relaxed_in": "r²SCAN", "starting_structure": "a calculated one from the Alexandria database", "slab": {"atoms": 30, "thickness_A": 19.3, "surface_cell": {"a": 3.84, "b": 6.2, "gamma": 90.0}}}, "values": {"surface_energy_J_per_m2": 0.65, "ionisation_energy_eV": 5.48, "electron_affinity_eV": 2.1, "ionisation_energy_hse06_eV": 5.83, "electron_affinity_hse06_eV": 1.76, "gap_at_face_eV": 2.72, "empty_surface_states_below_conduction_bottom_eV": 0.67, "tensile_surface_stress_averaged_over_directions_N_per_m": 1.6, "outer_atoms_move_out_from_slab_middle_A": {"O": 0.17}}, "measured": ["Measured on PbTiO3 (P4mm): ionisation energy 6.9 eV (valence band maximum relative to vacuum)."], "ground_state": {"method": "r²SCAN", "program": "dft", "energy_above_hull_meV_per_atom": 19, "magnetic_order": "none"}, "notes_on_the_results": {"notes": ["The values leave out spin–orbit coupling, which takes the crystal's gap from 3.39 to 3.19 eV, and can move both band edges.", "The remaining notes are on the crystal's structure and ground state.", "The crystal lies 19 meV per atom above another structure of this formula, a measured one (COD 2107521) in space group P4mm."]}, "run_times": {"this_property": ["The learned potential PET-OMat, first guess at the structure, which DFT may not use (10 atoms): 8 s on 4 vCPUs (Intel Xeon).", "The learned potential PET-OMat, screening and relaxations of candidate slabs, 3 runs (at most 128 atoms): from 57 s (1 face) to 5.8 min (14 faces) on 16 vCPUs (AMD EPYC), summing to 8.5 min.", "r²SCAN relaxation in a fixed cell, 6 runs (cell with vacuum): from 7 s (20 atoms, 15 k-points, 8 steps) to 33 s (60 atoms, 9 k-points, 8 steps) on 16 vCPUs (AMD EPYC), summing to 91 s.", "r²SCAN single point, 8 runs: from 9 s (10 atoms, 90 k-points) to 48 s (30 atoms, 18 k-points, cell with vacuum) on 4 vCPUs (Intel Xeon), summing to 3.3 min.", "r²SCAN single point, 4 runs (cell with vacuum): from 9 s (40 atoms, 12 k-points) to 38 s (60 atoms, 12 k-points) on 16 vCPUs, summing to 80 s.", "r²SCAN single point with band energies, 3 runs (cell with vacuum): from 11 s (30 atoms, 24 k-points, bands at 26 k-points) to 46 s (60 atoms, 12 k-points, bands at 20 k-points) on 16 vCPUs, summing to 72 s.", "r²SCAN single point with band energies, 2 runs (10 atoms, bands at 1 k-point): 6 s (45 k-points) and 7 s (50 k-points) on 4 vCPUs (Intel Xeon).", "HSE06 single point with band energies (10 atoms, 45 k-points, bands at 6 k-points): 9 s on 16 vCPUs (AMD EPYC).", "HSE06 single point, 3 runs (cell with vacuum): from 20 s (30 atoms, 8 k-points) to 46 s (40 atoms, 4 k-points) on 16 vCPUs, summing to 99 s.", "Together these used 4.1 vCPU-hours.", "These runs were for 3 cuts of its faces together."]}}